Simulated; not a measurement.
{"formula": "LuTa3O9", "space_group": "P2_1/m", "property": "shifts of the vibrations at Γ with pressure", "method": {"name": "harmonic modes at Γ, from force constants by perturbation theory in r²SCAN, in cells with 2% less and more volume, with the shape and atoms relaxed", "program": "The DFT code, with our own scripts for the modes and their slopes", "known_error": "In our tests on 14 insulators without moments, half of 62 measured slopes, all under 10 cm⁻¹ per GPa, were met within 0.4, and nine in ten within 1.1."}, "notes": ["A Grüneisen parameter is −d ln ν/d ln V, and a slope is that times the frequency over the bulk modulus, both at zero pressure and 0 K.", "A line whose frequency is imaginary or zero is given no shift.", "In our tests, two codes' Grüneisen parameters differed by up to 0.15 for lines above 170 cm⁻¹, and mostly by up to 0.4 for those from 90 to 150, and none under 90 was compared. For a line near 90 cm⁻¹ that pressure softens fast, they were −5.9 and −4.4.", "Polar modes are taken at their transverse frequencies.", "The cell's angles change too, so the axes' changes needn't add up to the volume's.", "A negative frequency is an imaginary one.", "Wavevectors q are in the reciprocal axes of the conventional cell.", "The values leave out spin–orbit coupling.", "The remaining notes are on the crystal's structure and ground state.", "In a wide-gap oxide of Ti, V, Nb, Ta, Mo or W, the gap in r²SCAN is typically 0 to 15% below the measured edge of absorption, by our tests."], "caution": "Some of these results are doubtful; see the notes after them.", "structure": {"cell": {"a": 5.192, "b": 7.406, "c": 8.219, "beta": 92.52}, "sites": [["Lu", "2e", 0.0325, 0.25, 0.4344], ["Ta", "2a", 0, 0, 0], ["Ta", "4f", 0.4715, 0.0079, 0.6968], ["O", "2e", 0.1049, 0.25, 0.9771], ["O", "2e", 0.3269, 0.25, 0.651], ["O", "2e", 0.4158, 0.25, 0.313], ["O", "4f", 0.1443, 0.5673, 0.7829], ["O", "4f", 0.2557, 0.5461, 0.4669], ["O", "4f", 0.3292, 0.5588, 0.1187]], "relaxed_in": "r²SCAN", "starting_structure": "a calculated one from the Materials Project"}, "values": {"highest_mode_slope_cm-1_per_GPa": 2.0, "highest_mode_gruneisen_parameter": 0.32, "least_gruneisen_parameter_of_modes_from_50_cm-1": 0.2, "modes": [{"frequency_cm-1": -28, "symmetry": "Au", "allowed_in": "infrared", "gruneisen_parameter": null, "slope_cm-1_per_GPa": null, "kinetic_energy_and_motion": "Ta 93%"}, {"frequency_cm-1": 63, "symmetry": "Au", "allowed_in": "infrared", "gruneisen_parameter": 1.2, "slope_cm-1_per_GPa": 0.5, "kinetic_energy_and_motion": "Ta 91%"}, {"frequency_cm-1": 74, "symmetry": "Bg", "allowed_in": "Raman", "gruneisen_parameter": 1.2, "slope_cm-1_per_GPa": 0.6, "kinetic_energy_and_motion": "Ta 96%"}, {"frequency_cm-1": 87, "symmetry": "Au", "allowed_in": "infrared", "gruneisen_parameter": 0.9, "slope_cm-1_per_GPa": 0.5, "kinetic_energy_and_motion": "Ta 89%"}, {"frequency_cm-1": 92, "symmetry": "Ag", "allowed_in": "Raman", "gruneisen_parameter": 3.3, "slope_cm-1_per_GPa": 2.0, "kinetic_energy_and_motion": "Lu 87%"}, {"frequency_cm-1": 106, "symmetry": "Au", "allowed_in": "infrared", "gruneisen_parameter": 2.4, "slope_cm-1_per_GPa": 1.7, "kinetic_energy_and_motion": "Lu 61%, Ta 37%"}, {"frequency_cm-1": 110, "symmetry": "Bu", "allowed_in": "infrared", "gruneisen_parameter": 3.7, "slope_cm-1_per_GPa": 2.6, "kinetic_energy_and_motion": "Lu 67%, Ta 30%"}, {"frequency_cm-1": 118, "symmetry": "Bg", "allowed_in": "Raman", "gruneisen_parameter": 1.9, "slope_cm-1_per_GPa": 1.4, "kinetic_energy_and_motion": "Lu 65%, Ta 30%"}, {"frequency_cm-1": 121, "symmetry": "Ag", "allowed_in": "Raman", "gruneisen_parameter": 2.2, "slope_cm-1_per_GPa": 1.7, "kinetic_energy_and_motion": "Lu 70%, Ta 25%"}, {"frequency_cm-1": 130, "symmetry": "Au", "allowed_in": "infrared", "gruneisen_parameter": 2.9, "slope_cm-1_per_GPa": 2.5, "kinetic_energy_and_motion": "O 51%, Ta 38%"}, {"frequency_cm-1": 131, "symmetry": "Bu", "allowed_in": "infrared", "gruneisen_parameter": 0.2, "slope_cm-1_per_GPa": 0.1, "kinetic_energy_and_motion": "Lu 41%, Ta 36%, O 23%"}, {"frequency_cm-1": 147, "symmetry": "Ag", "allowed_in": "Raman", "gruneisen_parameter": 1.3, "slope_cm-1_per_GPa": 1.2, "kinetic_energy_and_motion": "Ta 59%, Lu 27%"}, {"frequency_cm-1": 149, "symmetry": "Bg", "allowed_in": "Raman", "gruneisen_parameter": 1.1, "slope_cm-1_per_GPa": 1.1, "kinetic_energy_and_motion": "Ta 77%, Lu 18%"}, {"frequency_cm-1": 150, "symmetry": "Bu", "allowed_in": "infrared", "gruneisen_parameter": 2.2, "slope_cm-1_per_GPa": 2.2, "kinetic_energy_and_motion": "Ta 67%, O 22%"}, {"frequency_cm-1": 160, "symmetry": "Au", "allowed_in": "infrared", "gruneisen_parameter": 0.6, "slope_cm-1_per_GPa": 0.6, "kinetic_energy_and_motion": "Ta 61%, O 37%"}, {"frequency_cm-1": 161, "symmetry": "Bu", "allowed_in": "infrared", "gruneisen_parameter": 0.7, "slope_cm-1_per_GPa": 0.7, "kinetic_energy_and_motion": "Ta 52%, O 43%"}, {"frequency_cm-1": 170, "symmetry": "Bu", "allowed_in": "infrared", "gruneisen_parameter": 1.78, "slope_cm-1_per_GPa": 2.0, "kinetic_energy_and_motion": "Ta 40%, O 39%, Lu 21%"}, {"frequency_cm-1": 187, "symmetry": "Ag", "allowed_in": "Raman", "gruneisen_parameter": 0.82, "slope_cm-1_per_GPa": 1.0, "kinetic_energy_and_motion": "Ta 76%, O 21%"}, {"frequency_cm-1": 196, "symmetry": "Au", "allowed_in": "infrared", "gruneisen_parameter": 0.28, "slope_cm-1_per_GPa": 0.3, "kinetic_energy_and_motion": "Ta 54%, O 45%"}, {"frequency_cm-1": 199, "symmetry": "Bg", "allowed_in": "Raman", "gruneisen_parameter": 0.43, "slope_cm-1_per_GPa": 0.6, "kinetic_energy_and_motion": "Ta 68%, O 18%"}, {"frequency_cm-1": 203, "symmetry": "Bu", "allowed_in": "infrared", "gruneisen_parameter": 0.47, "slope_cm-1_per_GPa": 0.6, "kinetic_energy_and_motion": "O 62%, Ta 35%"}, {"frequency_cm-1": 211, "symmetry": "Ag", "allowed_in": "Raman", "gruneisen_parameter": 1.66, "slope_cm-1_per_GPa": 2.3, "kinetic_energy_and_motion": "Ta 47%, O 46%"}, {"frequency_cm-1": 219, "symmetry": "Bu", "allowed_in": "infrared", "gruneisen_parameter": 0.64, "slope_cm-1_per_GPa": 0.9, "kinetic_energy_and_motion": "Ta 61%, O 35%"}, {"frequency_cm-1": 232, "symmetry": "Ag", "allowed_in": "Raman", "gruneisen_parameter": 1.24, "slope_cm-1_per_GPa": 1.9, "kinetic_energy_and_motion": "O 70%, Ta 27%"}, {"frequency_cm-1": 234, "symmetry": "Au", "allowed_in": "infrared", "gruneisen_parameter": 0.37, "slope_cm-1_per_GPa": 0.6, "kinetic_energy_and_motion": "O 85%"}, {"frequency_cm-1": 251, "symmetry": "Bu", "allowed_in": "infrared", "gruneisen_parameter": 0.42, "slope_cm-1_per_GPa": 0.7, "kinetic_energy_and_motion": "O 89%"}, {"frequency_cm-1": 266, "symmetry": "Bg", "allowed_in": "Raman", "gruneisen_parameter": 0.53, "slope_cm-1_per_GPa": 0.9, "kinetic_energy_and_motion": "O 91%"}, {"frequency_cm-1": 278, "symmetry": "Ag", "allowed_in": "Raman", "gruneisen_parameter": 0.86, "slope_cm-1_per_GPa": 1.6, "kinetic_energy_and_motion": "O 93%"}, {"frequency_cm-1": 292, "symmetry": "Ag", "allowed_in": "Raman", "gruneisen_parameter": 0.86, "slope_cm-1_per_GPa": 1.6, "kinetic_energy_and_motion": "O 93%"}, {"frequency_cm-1": 293, "symmetry": "Bu", "allowed_in": "infrared", "gruneisen_parameter": 0.68, "slope_cm-1_per_GPa": 1.3, "kinetic_energy_and_motion": "O 88%"}, {"frequency_cm-1": 293, "symmetry": "Bg", "allowed_in": "Raman", "gruneisen_parameter": 0.26, "slope_cm-1_per_GPa": 0.5, "kinetic_energy_and_motion": "O 97%"}, {"frequency_cm-1": 302, "symmetry": "Au", "allowed_in": "infrared", "gruneisen_parameter": 1.02, "slope_cm-1_per_GPa": 2.0, "kinetic_energy_and_motion": "O 97%"}, {"frequency_cm-1": 315, "symmetry": "Bu", "allowed_in": "infrared", "gruneisen_parameter": 0.57, "slope_cm-1_per_GPa": 1.2, "kinetic_energy_and_motion": "O 72%, Ta 25%"}, {"frequency_cm-1": 316, "symmetry": "Ag", "allowed_in": "Raman", "gruneisen_parameter": 0.2, "slope_cm-1_per_GPa": 0.4, "kinetic_energy_and_motion": "O 96%"}, {"frequency_cm-1": 328, "symmetry": "Bu", "allowed_in": "infrared", "gruneisen_parameter": 0.25, "slope_cm-1_per_GPa": 0.5, "kinetic_energy_and_motion": "O 79%, Ta 20%"}, {"frequency_cm-1": 330, "symmetry": "Au", "allowed_in": "infrared", "gruneisen_parameter": 2.15, "slope_cm-1_per_GPa": 4.6, "kinetic_energy_and_motion": "O 81%, Ta 19%; stretches Ta–O"}, {"frequency_cm-1": 338, "symmetry": "Bg", "allowed_in": "Raman", "gruneisen_parameter": 0.99, "slope_cm-1_per_GPa": 2.2, "kinetic_energy_and_motion": "O 98%"}, {"frequency_cm-1": 352, "symmetry": "Bu", "allowed_in": "infrared", "gruneisen_parameter": 1.72, "slope_cm-1_per_GPa": 4.0, "kinetic_energy_and_motion": "O 80%, Ta 20%"}, {"frequency_cm-1": 362, "symmetry": "Au", "allowed_in": "infrared", "gruneisen_parameter": 1.42, "slope_cm-1_per_GPa": 3.3, "kinetic_energy_and_motion": "O 80%, Ta 20%"}, {"frequency_cm-1": 365, "symmetry": "Ag", "allowed_in": "Raman", "gruneisen_parameter": 1.39, "slope_cm-1_per_GPa": 3.3, "kinetic_energy_and_motion": "O 90%"}, {"frequency_cm-1": 375, "symmetry": "Ag", "allowed_in": "Raman", "gruneisen_parameter": 1.0, "slope_cm-1_per_GPa": 2.5, "kinetic_energy_and_motion": "O 91%"}, {"frequency_cm-1": 376, "symmetry": "Bg", "allowed_in": "Raman", "gruneisen_parameter": 2.35, "slope_cm-1_per_GPa": 5.8, "kinetic_energy_and_motion": "O 94%"}, {"frequency_cm-1": 377, "symmetry": "Bu", "allowed_in": "infrared", "gruneisen_parameter": 1.2, "slope_cm-1_per_GPa": 2.9, "kinetic_energy_and_motion": "O 96%"}, {"frequency_cm-1": 391, "symmetry": "Au", "allowed_in": "infrared", "gruneisen_parameter": 2.24, "slope_cm-1_per_GPa": 5.7, "kinetic_energy_and_motion": "O 96%; stretches Ta–O"}, {"frequency_cm-1": 395, "symmetry": "Ag", "allowed_in": "Raman", "gruneisen_parameter": 1.35, "slope_cm-1_per_GPa": 3.5, "kinetic_energy_and_motion": "O 97%"}, {"frequency_cm-1": 406, "symmetry": "Bu", "allowed_in": "infrared", "gruneisen_parameter": 1.62, "slope_cm-1_per_GPa": 4.3, "kinetic_energy_and_motion": "O 95%"}, {"frequency_cm-1": 409, "symmetry": "Bu", "allowed_in": "infrared", "gruneisen_parameter": 1.37, "slope_cm-1_per_GPa": 3.6, "kinetic_energy_and_motion": "O 86%"}, {"frequency_cm-1": 412, "symmetry": "Ag", "allowed_in": "Raman", "gruneisen_parameter": 1.05, "slope_cm-1_per_GPa": 2.8, "kinetic_energy_and_motion": "O 96%"}, {"frequency_cm-1": 429, "symmetry": "Bg", "allowed_in": "Raman", "gruneisen_parameter": 1.51, "slope_cm-1_per_GPa": 4.2, "kinetic_energy_and_motion": "O 96%"}, {"frequency_cm-1": 439, "symmetry": "Ag", "allowed_in": "Raman", "gruneisen_parameter": 1.08, "slope_cm-1_per_GPa": 3.1, "kinetic_energy_and_motion": "O 98%"}, {"frequency_cm-1": 447, "symmetry": "Bg", "allowed_in": "Raman", "gruneisen_parameter": 0.76, "slope_cm-1_per_GPa": 2.2, "kinetic_energy_and_motion": "O 99%; stretches Ta–O"}, {"frequency_cm-1": 452, "symmetry": "Bu", "allowed_in": "infrared", "gruneisen_parameter": 1.06, "slope_cm-1_per_GPa": 3.1, "kinetic_energy_and_motion": "O 78%, Ta 21%"}, {"frequency_cm-1": 460, "symmetry": "Au", "allowed_in": "infrared", "gruneisen_parameter": 1.17, "slope_cm-1_per_GPa": 3.5, "kinetic_energy_and_motion": "O 97%; stretches Ta–O"}, {"frequency_cm-1": 471, "symmetry": "Ag", "allowed_in": "Raman", "gruneisen_parameter": 1.14, "slope_cm-1_per_GPa": 3.5, "kinetic_energy_and_motion": "O 99%; stretches Ta–O"}, {"frequency_cm-1": 480, "symmetry": "Bu", "allowed_in": "infrared", "gruneisen_parameter": 1.51, "slope_cm-1_per_GPa": 4.7, "kinetic_energy_and_motion": "O 96%"}, {"frequency_cm-1": 490, "symmetry": "Au", "allowed_in": "infrared", "gruneisen_parameter": 1.57, "slope_cm-1_per_GPa": 5.0, "kinetic_energy_and_motion": "O 97%; stretches Ta–O"}, {"frequency_cm-1": 490, "symmetry": "Ag", "allowed_in": "Raman", "gruneisen_parameter": 1.02, "slope_cm-1_per_GPa": 3.3, "kinetic_energy_and_motion": "O 99%"}, {"frequency_cm-1": 493, "symmetry": "Bu", "allowed_in": "infrared", "gruneisen_parameter": 0.96, "slope_cm-1_per_GPa": 3.1, "kinetic_energy_and_motion": "O 94%"}, {"frequency_cm-1": 511, "symmetry": "Ag", "allowed_in": "Raman", "gruneisen_parameter": 1.23, "slope_cm-1_per_GPa": 4.1, "kinetic_energy_and_motion": "O 98%"}, {"frequency_cm-1": 551, "symmetry": "Bg", "allowed_in": "Raman", "gruneisen_parameter": 1.42, "slope_cm-1_per_GPa": 5.1, "kinetic_energy_and_motion": "O 99%; stretches Ta–O"}, {"frequency_cm-1": 575, "symmetry": "Bu", "allowed_in": "infrared", "gruneisen_parameter": 1.14, "slope_cm-1_per_GPa": 4.3, "kinetic_energy_and_motion": "O 93%"}, {"frequency_cm-1": 586, "symmetry": "Au", "allowed_in": "infrared", "gruneisen_parameter": 1.14, "slope_cm-1_per_GPa": 4.3, "kinetic_energy_and_motion": "O 99%; stretches Ta–O"}, {"frequency_cm-1": 595, "symmetry": "Au", "allowed_in": "infrared", "gruneisen_parameter": 0.99, "slope_cm-1_per_GPa": 3.8, "kinetic_energy_and_motion": "O 99%; stretches Ta–O"}, {"frequency_cm-1": 611, "symmetry": "Bg", "allowed_in": "Raman", "gruneisen_parameter": 1.25, "slope_cm-1_per_GPa": 5.0, "kinetic_energy_and_motion": "O 99%; stretches Ta–O"}, {"frequency_cm-1": 617, "symmetry": "Bg", "allowed_in": "Raman", "gruneisen_parameter": 1.08, "slope_cm-1_per_GPa": 4.3, "kinetic_energy_and_motion": "O 99%; stretches Ta–O"}, {"frequency_cm-1": 634, "symmetry": "Bu", "allowed_in": "infrared", "gruneisen_parameter": 1.11, "slope_cm-1_per_GPa": 4.6, "kinetic_energy_and_motion": "O 96%; stretches Ta–O"}, {"frequency_cm-1": 651, "symmetry": "Ag", "allowed_in": "Raman", "gruneisen_parameter": 1.23, "slope_cm-1_per_GPa": 5.2, "kinetic_energy_and_motion": "O 98%; stretches Ta–O"}, {"frequency_cm-1": 664, "symmetry": "Ag", "allowed_in": "Raman", "gruneisen_parameter": 1.11, "slope_cm-1_per_GPa": 4.8, "kinetic_energy_and_motion": "O 97%; stretches Ta–O"}, {"frequency_cm-1": 680, "symmetry": "Au", "allowed_in": "infrared", "gruneisen_parameter": 1.01, "slope_cm-1_per_GPa": 4.5, "kinetic_energy_and_motion": "O 96%; stretches Ta–O"}, {"frequency_cm-1": 705, "symmetry": "Bg", "allowed_in": "Raman", "gruneisen_parameter": 0.93, "slope_cm-1_per_GPa": 4.3, "kinetic_energy_and_motion": "O 97%; stretches Ta–O"}, {"frequency_cm-1": 825, "symmetry": "Bu", "allowed_in": "infrared", "gruneisen_parameter": 0.64, "slope_cm-1_per_GPa": 3.4, "kinetic_energy_and_motion": "O 98%; stretches Ta–O"}, {"frequency_cm-1": 863, "symmetry": "Bg", "allowed_in": "Raman", "gruneisen_parameter": 0.59, "slope_cm-1_per_GPa": 3.3, "kinetic_energy_and_motion": "O 100%; stretches Ta–O"}, {"frequency_cm-1": 866, "symmetry": "Au", "allowed_in": "infrared", "gruneisen_parameter": 0.65, "slope_cm-1_per_GPa": 3.6, "kinetic_energy_and_motion": "O 100%; stretches Ta–O"}, {"frequency_cm-1": 939, "symmetry": "Ag", "allowed_in": "Raman", "gruneisen_parameter": 0.43, "slope_cm-1_per_GPa": 2.6, "kinetic_energy_and_motion": "O 97%; stretches Ta–O"}, {"frequency_cm-1": 960, "symmetry": "Bg", "allowed_in": "Raman", "gruneisen_parameter": 0.32, "slope_cm-1_per_GPa": 2.0, "kinetic_energy_and_motion": "O 99%; stretches Ta–O"}], "bulk_modulus_GPa": 154, "percent_change_of_axes_for_1_percent_of_volume": {"a": 0.35, "b": 0.3, "c": 0.36}}, "ground_state": {"method": "r²SCAN", "program": "dft", "energy_above_hull_meV_per_atom": 5, "magnetic_order": "none"}, "notes_on_the_results": {"notes": ["The lowest frequency is too near zero to tell whether the crystal would distort, since for such a vibration a real one under 60 cm⁻¹ can't be told from an imaginary one.", "Its harmonic spectrum, by frozen waves, has a mode of 28i cm⁻¹ at q = (1/2, 0, 1/2), so the crystal may distort at 0 K, and all of this is for the undistorted structure.", "The remaining notes are on the crystal's structure and ground state.", "Learned potentials relaxed some other structures of this formula and put them higher, and DFT didn't calculate them, so one may still be lower."]}, "run_times": {"this_property": ["r²SCAN relaxation in a fixed cell, 7 runs (26 atoms, 126 k-points): from 26 s (4 steps) to 53 s (5 steps) on 16 vCPUs (AMD EPYC), summing to 4.3 min.", "r²SCAN DFPT Γ-point phonons with their ground state, 3 runs (26 atoms, 36 k-points): 55 to 61 s each on 16 vCPUs (AMD EPYC), summing to 2.9 min.", "Together these used 1.9 vCPU-hours."]}}